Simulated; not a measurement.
{"formula": "AgF", "space_group": "Fm-3m", "property": "relaxed structure and ground state", "method": {"name": "revPBE+D3", "program": "dft", "in_general": "The crystal is relaxed with density functional theory in a plane-wave PAW code, using revPBE+D3, with spin. That is revPBE, a GGA functional, with the D3(BJ) correction for dispersion forces. DFT starts from a learned potential's guess (PET-MAD or PET-OMat) where that lies near the starting structure, and from the starting structure too where the guess goes far. A few collinear magnetic orders are tried wherever a moment survives, and the relaxation keeps the starting symmetry unless such an order lowers it. All this is at 0 K, for perfectly ordered crystals, without zero-point energy, spin–orbit coupling or a Hubbard U."}, "values": {"volume_Å3_per_atom": 15.55, "density_g_per_cm3": 6.78, "formation_energy_eV_per_atom": -0.79, "band_gap_eV": 0.0, "magnetic_order": "none"}, "structure": {"cell": {"a": 4.992}, "sites": [["Ag", "4a", 0, 0, 0], ["F", "4b", 0.5, 0.5, 0.5]], "relaxed_in": "revPBE+D3", "starting_structure": "a measured one from the Crystallography Open Database", "before_relaxation": {"space_group": "Fm-3m", "cell": {"a": 4.92}, "sites": [["Ag", "4a", 0, 0, 0], ["F", "4b", 0.5, 0.5, 0.5]]}}, "measured": ["Measured at an unlisted temperature: a = 4.920 Å (Wyckoff, Crystal Structures, volume 1, 1963; COD 9008598). The relaxed volume is 4.5% larger."], "notes_on_the_results": {"notes": ["Relaxed AgF: space group Fm-3m, 2 atoms in the primitive cell, 15.55 Å³ per atom, 6.78 g/cm³", "Neighbours: Ag has 6 F at 2.50 Å [AgF₆ octahedron]. F has 6 Ag at 2.50 Å. The shortest Ag–Ag distance is 3.53 Å.", "Formation energy: −0.790 eV per atom, from fcc Ag (space group Fm-3m) and F₂ molecules.", "Magnetism: no moments. No lower state came from starting with parallel or opposed spins.", "Band gap (revPBE+D3): none, as the valence and conduction bands overlap, by at least 0.26 eV. The density of states at the Fermi level, averaged over about 0.1 eV, is 0.14 per eV per atom."]}, "run_times": {"this_calculation": ["revPBE+D3 single point, 6 runs: from 1 s (2 atoms, 8×8×8 k-mesh, light settings) to 7 s (4 atoms, 256 k-points, spin-polarised, light settings) on 4 vCPUs (Intel Xeon), summing to 18 s.", "revPBE+D3 relaxation, 3 runs (2 atoms): from 5 s (14×14×14 k-mesh, 4 steps) to 13 s (19×19×19 k-mesh, 3 steps) on 4 vCPUs (Intel Xeon), summing to 26 s.", "revPBE+D3 single point with band energies, 3 runs (2 atoms, 11×11×11 k-mesh): from 1 s (bands at 16 k-points) to 4 s (bands at 692 k-points) on 4 vCPUs (Intel Xeon), summing to 7 s.", "s-dftd3, D3 dispersion energies at several volumes (2 atoms): 1 s on 4 vCPUs (AMD EPYC).", "Together these used 3.5 vCPU-minutes."]}}